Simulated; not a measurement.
{"formula": "Sn2Sb", "space_group": "I4/mmm", "property": "orbital make-up of the electronic states", "method": {"name": "r²SCAN+rVV10, with Löwdin's projections of the states", "program": "our DFT code", "known_error": "In our tests on 61 crystals, our DFT code and VASP agreed within 0.05 eV on a centre and 1 point on a share nine times in ten, but another choice of orbitals often changes a share by 10 to 60% of itself, and typically moves a centre by 0.1 eV, or by 0.3 for an early metal's d and 0.7 for a metal's p."}, "notes": ["Our DFT code projects the states on free atoms' orbitals, made orthogonal by Löwdin's method, and our own script averages over energy, so counts and shares are approximate.", "A shell's centre is the mean energy of the middle 80% of its filled states, over all its element's atoms, and its marks are the means around their 10% and 90% points. Its count includes its share of the bonds, so a formally empty shell has one too.", "Energies are from the Fermi level, and states are counted down to −17 eV. A shell may have gaps between its marks, so its centre is a mean and needn't be a level. Weight in a distant band can pull a mark far out, and the centre too.", "Densities of states are of both spins, and are converged to about 5%, except beside narrow peaks and in dips. Those at the Fermi level are averaged over about 0.1 eV, so beside a steep edge they take in its tail.", "The rest of the states lies in shells that aren't named, such as most elements' outer s, or in no orbital, as between the atoms.", "These states are calculated without spin–orbit coupling, which would split Sb 5p and Sn 5p."], "structure": {"cell": {"a": 3.815, "c": 11.161}, "sites": [["Sn", "4e", 0, 0, 0.3471], ["Sb", "2a", 0, 0, 0]], "relaxed_in": "r²SCAN+rVV10", "starting_structure": "a calculated one from the Alexandria database"}, "values": {"filled_shells": {"Sn 5s": {"electrons_per_atom": 1.8, "centre_eV": -6.43, "lower_mark_eV": -9.8, "upper_mark_eV": -1.9}, "Sn 5p": {"electrons_per_atom": 2.2, "centre_eV": -3.38, "lower_mark_eV": -9.4, "upper_mark_eV": -0.6}, "Sb 5s": {"electrons_per_atom": 1.7, "centre_eV": -8.98, "lower_mark_eV": -11.6, "upper_mark_eV": -3.7}, "Sb 5p": {"electrons_per_atom": 3.2, "centre_eV": -3.13, "lower_mark_eV": -8.0, "upper_mark_eV": -0.6}}, "states_at_the_fermi_level_per_eV_per_atom": 0.46, "mean_states_per_eV_per_atom_in_ranges_from_the_fermi_level": {"−1.5 to 0 eV": 0.54, "−0.3 to 0 eV": 0.49, "0 to 0.3 eV": 0.42, "0 to 1.5 eV": 0.51}, "shares_at_the_fermi_level_percent": {"Sn 5p": 55, "Sb 5p": 31, "Sn 5s": 8, "Sb 5s": 2, "the rest": 3}, "states_at_the_fermi_level_per_eV_per_atom_of_its_element": {"Sn 5s": 0.059, "Sn 5p": 0.38, "Sb 5s": 0.033, "Sb 5p": 0.43}}, "ground_state": {"method": "r²SCAN+rVV10", "program": "our DFT code", "energy_above_hull_meV_per_atom": 193, "magnetic_order": "none"}, "notes_on_the_results": {"notes": ["Within 1.5 eV of the Fermi level the density of states, per eV and atom and averaged over about 0.1 eV, is highest (0.59) at −1.40 eV. Within 1.5 eV of the Fermi level it is lowest (0.42) at +0.20 eV."]}, "run_times": {"this_property": ["Our DFT code, r²SCAN+rVV10 single point with density of states (3 atoms, 10×10×10 k-mesh, 18×18×18 k-mesh for the density of states): 33 s on 4 vCPUs (Intel Xeon)."]}}